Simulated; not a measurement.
{"molecule": "Si(iBu)F3", "what": "The cross section and rate for the ionisation of trifluoro(isobutyl)silane by electrons, with its polarisability, in the gas", "formula": "C4H9F3Si", "ligands": {"iBu": "isobutyl"}, "about": "Each species is calculated as one molecule in vacuum, in its lowest form found. Molecules are chosen to fill series, and some have never been made.", "series": ["The ions of SiF3X, in the gas", "The ions of Si(iBu)X3, in the gas"], "method": {"structure": "The lowest form found of the neutral, a singlet, from starts that the learned potential OrbMol-v2 proposed. It was relaxed in ωB97X-D3(BJ), in PySCF.", "cross_section": "The binary-encounter-Bethe (BEB) model of Kim and Rudd (Phys. Rev. A 50, 3954), a formula with no fitted constant, on the binding and kinetic energies of Hartree–Fock orbitals from PySCF 2.15.1. Those are in def2-TZVP. The level with the largest share (98%) of the orbital that ωB97X-D3(BJ)'s ion lacks is moved to ωB97M-V's vertical ionisation energy, as is any that lies above that, and the others keep Hartree–Fock's energies, which are often too deep. The rates depend strongly on those levels, so they're rougher than the peak. It's the total over all the ions that a collision gives, but leaves out excitation followed by autoionisation. Orbitals of like energies are listed together. Atoms beyond Ne have that basis uncontracted, and SBKJC core potentials, after Huo and Kim (Chem. Phys. Lett. 319, 576). Ionisation from those cores is left out.", "on_G₀W₀'s_levels": "The same sum, on ωB97X-D3(BJ)'s orbitals in that basis, with their binding energies from PySCF's G₀W₀ (density-fitted, by analytic continuation), and with no level moved. Each estimates a band of the photoelectron spectrum, without spin–orbit coupling, though beyond about 20 eV a real band often breaks up into satellites. Levels that DFT puts deeper than 40 eV only keep DFT's energies, and are marked so. A level's make-up is Löwdin's, in the free atoms' orbitals.", "dipole_and_polarisability": "ωB97M-V without its VV10 term, in PySCF, with all electrons in x2c-TZVPPall and diffuse functions. The polarisability is the electronic part alone, from the dipole in small static fields."}, "checks_against_measurements": ["On 13 measured peak cross sections of main-group molecules (etchants, CO2 and halides of Si, Ga, Ge and Sn), BEB on Hartree–Fock's levels is off by a mean of 1.54 Å² (20.6%), and it misses the limits that were set beforehand (20% in values, 50% in their differences, and 85% of those with the right sign). Its mean signed error is -9.8%, and its largest is 3.71 Å². Its differences between related molecules are 38% off, and 10 of the 11 that are clearly not zero have the right sign. On those 13, BEB on G₀W₀'s levels is off by 22.7%, and misses the limits too. On 7 more (alcohols, oxides of nitrogen and C2H2), which are too few to judge, the two are off by 12.5% and 20.6%, or 16.1% and 19.5% with a rough value for SiMe4.", "The rates, and the cross sections away from the peak, aren't checked.", "On 240 measured photoelectron bands up to 20 eV, of 50 small closed-shell molecules with no metal (matched in order), G₀W₀ is off by a mean of 0.24 eV (1.6%) and at most 1.0 eV, which passes the limit of 3% that was set beforehand. On 58 measured first bands of closed shells, many with heavy atoms, G₀W₀ is off by a mean of 0.15 eV (1.3%) and at most 0.5 eV, which passes the limit of 3% that was set beforehand. Radicals' aren't checked.", "On 16 measured polarisabilities (of hydrides, halides, three metallocenes and OsO4), ωB97M-V is off by a mean of 0.31 Å³ (3.6%), which passes the limit of 6% that was set beforehand, as do its trends. It had no case like this one, so this counts as unchecked."], "vertical_ionisation_energy_eV": {"ωB97M-V": 11.47, "PBE0-D3(BJ)": 11.2, "r²SCAN-D4": 10.92, "B2GP-PLYP-D3(BJ)": 11.48, "CCSD(T)": 11.66}, "Hartree–Fock_orbitals_[binding_eV,kinetic_eV,electrons]": [[12.6, 37.4, 2, "moved to the ionisation energy"], [13.0, 30.4, 2], [13.2, 34.6, 2], [14.0, 30.9, 2], [15.0, 28.0, 4], [16.1, 32.2, 2], [16.5, 29.5, 2], [17.5, 36.0, 2], [17.5, 88.0, 2], [18.0, 79.8, 4], [18.7, 80.7, 4], [19.3, 69.0, 2], [20.1, 76.5, 4], [21.3, 39.5, 2], [22.2, 62.6, 2], [25.8, 34.7, 4], [29.9, 34.3, 2], [43.7, 102.5, 6], [305.7, 435.9, 8], [715.8, 1013.4, 6]], "BEB_cross_section_Å²": {"12 eV": 0.045, "15 eV": 0.635, "20 eV": 3.01, "30 eV": 7.92, "50 eV": 12.7, "70 eV": 14.3, "100 eV": 14.6, "200 eV": 12.3, "500 eV": 7.6, "1000 eV": 4.71}, "its_peak": {"eV": 90, "Å²": 14.6}, "BEB_rate_coefficient_for_Maxwellian_electrons_m³_per_s": {"kT = 2 eV": {"value": 9.9e-17, "with_the_methods'_highest_and_lowest_ionisation_energies": [9.4e-17, 1.2e-16]}, "kT = 3 eV": {"value": 1.2e-15, "with_the_methods'_highest_and_lowest_ionisation_energies": [1.2e-15, 1.3e-15]}, "kT = 5 eV": {"value": 1.1e-14, "with_the_methods'_highest_and_lowest_ionisation_energies": [1.1e-14, 1.2e-14]}, "kT = 10 eV": {"value": 7.5e-14, "with_the_methods'_highest_and_lowest_ionisation_energies": [7.5e-14, 7.7e-14]}}, "on_G₀W₀'s_levels": {"G₀W₀_levels_[binding_eV,kinetic_eV,electrons,make-up]": [[11.8, 40.6, 2, "68% C 2p"], [12.4, 31.3, 2, "54% C 2p, 43% H 1s"], [12.4, 35.7, 2, "74% C 2p, 22% H 1s"], [13.2, 32.8, 2, "60% C 2p, 32% H 1s"], [14.1, 28.1, 2, "59% C 2p, 37% H 1s"], [14.2, 34.6, 2, "56% C 2p, 32% H 1s"], [15.1, 56.8, 2, "46% F 2p, 39% C 2p"], [15.4, 89.7, 2, "99% F 2p"], [15.5, 59.7, 2, "53% F 2p, 30% C 2p"], [15.8, 72.3, 2, "75% F 2p"], [15.9, 45.7, 2, "48% C 2p, 32% F 2p"], [16.5, 42.2, 2, "45% C 2p, 30% F 2p"], [16.6, 80.0, 4, "94% F 2p"], [17.2, 53.6, 2, "53% F 2p, 27% C 2p"], [18.1, 75.0, 4, "85% F 2p"], [19.5, 53.7, 2, "44% F 2p"], [19.9, 47.1, 2, "28% F 2p, 23% C 2p"], [22.8, 35.5, 4, "48% C 2s, 29% H 1s"], [26.0, 35.1, 2, "65% C 2s, 20% H 1s"], [37.5, 105.7, 4, "88% F 2s"], [38.3, 96.9, 2, "82% F 2s"], [279.8, 435.5, 8, "99% C 1s", "DFT's"], [674.0, 1012.8, 6, "100% F 1s", "DFT's"]], "BEB_cross_section_Å²": {"12 eV": 0.012, "15 eV": 0.867, "20 eV": 3.91, "30 eV": 9.44, "50 eV": 14.6, "70 eV": 16.2, "100 eV": 16.4, "200 eV": 13.7, "500 eV": 8.44, "1000 eV": 5.21}, "its_peak": {"eV": 88, "Å²": 16.5}, "BEB_rate_coefficient_for_Maxwellian_electrons_m³_per_s": {"kT = 2 eV": 1.3e-16, "kT = 3 eV": 1.5e-15, "kT = 5 eV": 1.4e-14, "kT = 10 eV": 9e-14}, "agreement": "Its first level, at 11.84 eV, is 3% above ωB97M-V's vertical ionisation energy. Its peak is 13% above that on Hartree–Fock's levels, and its rate at kT = 3 eV is 28% above theirs."}, "in_ωB97M-V": {"dipole_moment_D": 2.66, "mean_polarisability_Å³": 10.7}, "atoms_in_ωB97X-D3(BJ)_Å": "Si 0.000 0.000 0.000; C 2.275 1.929 2.979; C 2.000 1.077 1.737; C 2.813 1.576 0.538; C 0.489 1.043 1.431; H 1.714 1.559 3.853; H 3.346 1.922 3.236; H 1.976 2.977 2.806; H 2.320 0.043 1.956; H 2.708 0.917 -0.339; H 2.487 2.586 0.238; H 3.885 1.626 0.786; H 0.115 2.066 1.247; H -0.068 0.669 2.307; F -1.550 -0.334 0.038; F 0.776 -1.384 -0.007; F 0.278 0.691 -1.400", "run_times": ["ωB97X-D3(BJ) relaxations of a neutral species, with its vibrations, and its single points in four functionals and with spin–orbit coupling, and its ions at that structure, its Hartree–Fock orbitals and its dipole in small fields, in PySCF (17 atoms): 481 s on 8 vCPUs (AMD EPYC).", "ωB97X-D3(BJ) single points of a neutral and its cation, with the neutral's Hartree–Fock orbitals and G0W0 levels, in PySCF (17 atoms): 65 s on 8 vCPUs (AMD EPYC)."]}